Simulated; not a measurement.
{"formula": "Ti3PdPtIn3", "space_group": "P-6", "property": "orbital make-up of the electronic states", "method": {"name": "r²SCAN, with Löwdin's projections of the states", "program": "our DFT code", "known_error": "In our tests on 61 crystals, our DFT code and VASP agreed within 0.05 eV on a centre and 1 point on a share nine times in ten, but another choice of orbitals often changes a share by 10 to 60% of itself, and typically moves a centre by 0.1 eV, or by 0.3 for an early metal's d and 0.7 for a metal's p."}, "notes": ["Our DFT code projects the states on free atoms' orbitals, made orthogonal by Löwdin's method, and our own script averages over energy, so counts and shares are approximate.", "A shell's centre is the mean energy of the middle 80% of its filled states, over all its element's atoms, and its marks are the means around their 10% and 90% points. Its count includes its share of the bonds, so a formally empty shell has one too.", "Energies are from the Fermi level, and states are counted down to −12 eV, or −17 for Ti 3d, In 5s and In 5p. A shell may have gaps between its marks, so its centre is a mean and needn't be a level. Weight in a distant band can pull a mark far out, and the centre too.", "Densities of states are of both spins, and are converged to about 5%, except beside narrow peaks and in dips. Those at the Fermi level are averaged over about 0.1 eV, so beside a steep edge they take in its tail.", "The rest of the states lies in shells that aren't named, such as most elements' outer s, or in no orbital, as between the atoms. Most metals' empty p shells aren't projected on, so their neighbours' counts and shares take in part of that weight.", "These states are calculated without spin–orbit coupling, which would split In 5p and Pt 5d.", "The remaining notes are on the crystal's structure and ground state.", "r²SCAN can give a metal moments that are too large, or that the real one lacks, and can choose the wrong order."], "caution": "The crystal's structure or ground state is in some doubt; see the notes after the results.", "values": {"filled_shells": {"Ti 3d": {"electrons_per_atom": 2.8, "centre_eV": -1.87, "lower_mark_eV": -4.9, "upper_mark_eV": -0.3}, "Pd 4d": {"electrons_per_atom": 9.2, "centre_eV": -3.81, "lower_mark_eV": -4.8, "upper_mark_eV": -2.4}, "Pt 5d": {"electrons_per_atom": 8.9, "centre_eV": -4.19, "lower_mark_eV": -5.4, "upper_mark_eV": -2.5}, "In 5s": {"electrons_per_atom": 1.1, "centre_eV": -6.13, "lower_mark_eV": -8.9, "upper_mark_eV": -2.2}, "In 5p": {"electrons_per_atom": 2.4, "centre_eV": -3.23, "lower_mark_eV": -7.2, "upper_mark_eV": -0.7}}, "states_at_the_fermi_level_per_eV_per_atom": 0.39, "mean_states_per_eV_per_atom_in_ranges_from_the_fermi_level": {"−1.5 to 0 eV": 0.66, "−0.3 to 0 eV": 0.57, "0 to 0.3 eV": 0.37, "0 to 1.5 eV": 1.04}, "shares_at_the_fermi_level_percent": {"Ti 3d": 63, "In 5p": 11, "Pt 5d": 8, "Pd 4d": 7, "In 5s": 3, "the rest": 9}, "states_at_the_fermi_level_per_eV_per_atom_of_its_element": {"Ti 3d": 0.65, "Pd 4d": 0.21, "Pt 5d": 0.24, "In 5s": 0.029, "In 5p": 0.11}}, "structure": {"cell": {"a": 7.414, "c": 3.045}, "sites": [["Ti", "3j", 0.0755, 0.3375, 0], ["Pd", "1b", 0, 0, 0.5], ["Pt", "1d", "1/3", "2/3", 0.5], ["In", "3k", 0.4255, 0.3283, 0.5]], "relaxed_in": "r²SCAN", "starting_structure": "a calculated one from the Open Quantum Materials Database"}, "ground_state": {"method": "r²SCAN", "program": "our DFT code", "energy_above_hull_meV_per_atom": 12, "magnetic_order": "ferrimagnetic", "kind_of_order_is_decided_in_this_method": false}, "notes_on_the_results": {"notes": ["Within 1.5 eV of the Fermi level the density of states, per eV and atom and averaged over about 0.1 eV, is highest (1.55) at +1.30 eV. Within 1.5 eV of the Fermi level it is lowest (0.34) at +0.15 eV.", "The remaining notes are on the crystal's structure and ground state.", "The magnetic order is undecided, since the lowest states are too close to rank with confidence."]}, "run_times": {"this_property": ["Our DFT code, r²SCAN single point with density of states (8 atoms, 432 k-points, 2,200-point k-mesh for the density of states, spin-polarised): 3.3 min on 16 vCPUs (AMD EPYC)."]}}